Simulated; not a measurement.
{"formula": "K2RhBr2Cl4", "space_group": "I4/mmm", "property": "orbital make-up of the electronic states", "method": {"name": "r²SCAN+rVV10, with Löwdin's projections of the states", "program": "our DFT code", "known_error": "In our tests on 61 crystals, our DFT code and VASP agreed within 0.05 eV on a centre and 1 point on a share nine times in ten, but another choice of orbitals often changes a share by 10 to 60% of itself, and typically moves a centre by 0.1 eV, or by 0.3 for an early metal's d and 0.7 for a metal's p."}, "notes": ["Our DFT code projects the states on free atoms' orbitals, made orthogonal by Löwdin's method, and our own script averages over energy, so counts and shares are approximate.", "A shell's centre is the mean energy of the middle 80% of its filled states, over all its element's atoms, and its marks are the means around their 10% and 90% points. Its count includes its share of the bonds, so a formally empty shell has one too.", "Energies are from the Fermi level, and states are counted down to −12 eV, or −17 for K 3p, Br 4p and Cl 3p. A shell may have gaps between its marks, so its centre is a mean and needn't be a level. Weight in a distant band can pull a mark far out, and the centre too.", "Densities of states are of both spins, and are converged to about 5%, except beside narrow peaks and in dips. Those at the Fermi level are averaged over about 0.1 eV, so beside a steep edge they take in its tail.", "The empty d shell of K isn't projected on, though those of Ca, Sr and Ba are. So the other atoms' figures take in part of that weight, and can read up to about a fifth higher than they would beside one of those three.", "The rest of the states lies in shells that aren't named, such as most elements' outer s, or in no orbital, as between the atoms. Most metals' empty p shells aren't projected on, so their neighbours' counts and shares take in part of that weight.", "These states are calculated without spin–orbit coupling, which would split Br 4p.", "The remaining notes are on the crystal's structure and ground state.", "Without a U, r²SCAN+rVV10 can turn an insulating oxide or halide with moments into a metal.", "r²SCAN+rVV10 can give a metal moments that are too large, or that the real one lacks, and can choose the wrong order."], "caution": "The crystal's structure or ground state is in some doubt; see the notes after the results.", "structure": {"cell": {"a": 7.055, "c": 9.364}, "sites": [["K", "4d", 0, 0.5, 0.25], ["Rh", "2a", 0, 0, 0], ["Br", "4e", 0, 0, 0.2612], ["Cl", "8h", 0.2337, 0.2337, 0]], "relaxed_in": "r²SCAN+rVV10", "starting_structure": "a calculated one from the Alexandria database"}, "values": {"filled_shells": {"K 3p": {"electrons_per_atom": 6.0, "centre_eV": -12.06, "lower_mark_eV": -12.1, "upper_mark_eV": -12.0}, "Rh 4d": {"electrons_per_atom": 7.5, "centre_eV": -2.71, "lower_mark_eV": -4.4, "upper_mark_eV": -0.2}, "Br 4p": {"electrons_per_atom": 5.3, "centre_eV": -1.75, "lower_mark_eV": -4.0, "upper_mark_eV": -0.4}, "Cl 3p": {"electrons_per_atom": 5.5, "centre_eV": -2.09, "lower_mark_eV": -4.1, "upper_mark_eV": -0.5}}, "states_at_the_fermi_level_per_eV_per_atom": 0.53, "mean_states_per_eV_per_atom_in_ranges_from_the_fermi_level": {"−1.5 to 0 eV": 1.27, "−0.3 to 0 eV": 0.95, "0 to 0.3 eV": 0.35, "0 to 1.5 eV": 0.075}, "shares_at_the_fermi_level_percent": {"Rh 4d": 43, "Br 4p": 30, "Cl 3p": 26, "the rest": 1}, "states_at_the_fermi_level_per_eV_per_atom_of_its_element": {"Rh 4d": 2.03, "Br 4p": 0.72, "Cl 3p": 0.31}}, "ground_state": {"method": "r²SCAN+rVV10", "program": "our DFT code", "energy_above_hull_meV_per_atom": 35, "magnetic_order": "ferromagnetic"}, "notes_on_the_results": {"notes": ["Within 1.5 eV of the Fermi level the density of states, per eV and atom and averaged over about 0.1 eV, is highest (1.55) at −0.35 eV. It stays above half of that from −2.03 to −0.08 eV, which reaches beyond those 1.5 eV. Unaveraged, it is under 0.002, as in a gap or a very light band, from about +0.33 to +1.43 eV.", "The remaining notes are on the crystal's structure and ground state.", "The ground state leaves out spin–orbit coupling, which is strong on Rh, and can change or remove the moments, and with them the order and any gap."]}, "run_times": {"this_property": ["Our DFT code, r²SCAN+rVV10 single point with density of states (9 atoms, 7×7×7 k-mesh, 13×13×13 k-mesh for the density of states, spin-polarised): 1.8 min on 16 vCPUs (Intel Xeon)."]}}